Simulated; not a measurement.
{"material": "amorphous SiO₂/largely crystalline HfO₂ with an oxide layer of 50% Al and 50% Tm", "family": "dipole layers between amorphous silica and largely crystalline hafnia", "design": {"dopant": "Tm", "codopant": "Al", "share": 50}, "added_cations_1e14_per_cm2": {"Al": 3.63, "Tm": 3.63}, "method": "Learned potentials made this structure. NEP89 quenched the two films, and PET-MAD relaxed them, and then, with every mass set to 25 u, melted the middle of the stack at 5000 K, held it at 3200 K for 4.5 ps, cooled it to 1400 K in 9 ps and then to 100 K, and relaxed it. r²SCAN in our DFT code at 500 eV (PAW, Γ point, dipole correction) then relaxed it for up to 12 steps, towards 0.12 eV/Å. Atoms tagged 0 stayed where the potentials put them, and those tagged 2 moved as one body. The undoped stacks' and crystalline oxides' values were calculated beforehand in our DFT code, with the same PAW files. A threshold shift is the vacuum step of a blank, which is the same stack with a layer of HfO₂, less this stack's. The learned potential is poor for open 4f shells, so it melted Lu in place of Tm, and only the DFT relaxation tells the two apart. There Tm is trivalent, with its 4f electrons held in the core, so their levels are left out of the gap.", "check_against_measurements": "This method missed its check: for six elements, differences between mean shifts were 0.32 V off, where 0.25 was allowed and predicting no change gives 0.44. That supports a large change's direction, and not its size. The other quantities are unchecked. Measured with Al alone, in other stacks: +40 mV for each 10¹⁴/cm² (Suarez-Segovia et al., IEEE Electron Device Letters), and +0.12 V for 0.56 nm of its oxide (Zheng et al., IEEE Transactions on Electron Devices, 2022). No measured shift was compared for Tm.", "limits": "There is no silicon channel, gate metal or fixed charge, and the layer was put at the interface by hand. The potentials have no explicit long-range electrostatics. PET-MAD's energies favour large dipoles more than r²SCAN's do, so it probably exaggerates differences between layers. The slab's free faces can set its gap. The melt's height is fixed by an assumed volume for each oxide, which the added thickness mostly repeats.", "note": "This is one small glass. Its step scatters from glass to glass by 0.6 to 1.2 V, depending on the layer, so only the mean of many is a prediction. A state's shares are as our DFT code divides it among the atoms, and another division would give other shares.", "caution": "Some of these results are doubtful; see the notes after them.", "zero_of_the_shifts": "The blank only adds HfO₂ to HfO₂, which should shift nothing, yet its vacuum step lies 0.26 ± 0.05 V from that of the stack with no layer, for an unknown cause. So the zero of these shifts is unsure by about that much, and those from the blank were mostly more negative than the measured ones. This layer's mean shift is negative from the blank and positive from the stack with no layer, so the calculation doesn't show which way it moves a threshold.", "threshold_shift_of_all_cells_V": {"mean": -0.088, "standard_error": 0.086, "cells": 127, "mean_from_the_stack_with_no_layer": 0.173}, "r2SCAN": {"vacuum_step_hafnia_less_silica_eV": -2.281, "slab_gap_eV": 3.677, "highest_filled_state_shares": {"O": 0.95, "Si": 0.04, "Hf": 0.0, "Tm": 0.01, "Al": 0.0}, "lowest_empty_state_shares": {"O": 0.39, "Si": 0.0, "Hf": 0.61, "Tm": 0.0, "Al": 0.0}, "threshold_shift_V": 0.82, "largest_force_left_eV_per_angstrom": 0.234, "dopants": {"Al": {"effective_coordination_number": 4.42, "oxygen_bond_angstrom": 1.793, "share_of_its_oxygens_on_Si": 0.27, "share_of_its_oxygens_on_Hf": 0.73}, "Tm": {"effective_coordination_number": 5.07, "oxygen_bond_angstrom": 2.223, "share_of_its_oxygens_on_Si": 0.55, "share_of_its_oxygens_on_Hf": 0.55}}, "Si_O_Si_bridges": 40, "oxygens_on_one_Si": 16, "O_O_bonds": 0}, "structure_from_the_learned_potentials": {"cell_angstrom": [10.5, 10.5, 29.0], "elements": "O Si O O O O O O O O O O O Si Si Si O O Si Si O O O O Si Si O Si Si O Si O Si O O O O Si O Si Si O O O Si O O O O O Si O O O O O O O Si O Si O Si O O Si Si Si Si O O O Hf O O Hf Hf O O O O O O O O O O O O Hf O O O Hf O Hf O O O O O O Hf O Hf O O Hf Hf Hf O O Hf O O O Hf Hf O O O O Hf O Hf Hf O Hf O Hf O Hf O O Hf Hf O O O Hf O O O Hf O O O Tm Al Al Tm Tm Al Al O Tm O O O O O O O O", "tags": "01100111000100001100110111110001100100111000001010010110000111100011001111121122222111212221111211212221112211212222112211212122112221122211121211111111111111111111", "positions_angstrom": [[9.02, 7.674, 6.168], [6.752, 2.508, 15.467], [3.531, 7.199, 10.654], [6.569, 7.898, 8.778], [5.704, 0.952, 7.819], [4.303, 5.932, 12.877], [8.102, 8.379, 10.809], [2.472, 1.563, 10.033], [7.184, 9.766, 6.23], [5.627, 4.313, 5.602], [6.888, 3.154, 7.486], [2.013, 1.415, 13.311], [9.786, 10.264, 6.127], [10.114, 6.482, 6.506], [3.222, 9.884, 6.448], [6.782, 3.162, 5.858], [9.074, 6.277, 15.197], [3.248, 4.504, 11.148], [4.653, 4.762, 6.867], [9.652, 3.538, 6.142], [5.662, 5.856, 10.452], [7.124, 0.942, 20.103], [3.261, 10.345, 8.0], [5.72, 2.346, 9.881], [8.331, 7.551, 12.166], [2.215, 7.799, 9.924], [9.653, 8.235, 12.839], [4.244, 5.837, 11.249], [9.175, 4.836, 8.764], [6.327, 1.685, 5.368], [5.993, 0.391, 6.296], [6.759, 10.29, 9.725], [0.73, 8.078, 12.552], [0.166, 2.249, 6.001], [3.303, 5.57, 6.443], [1.98, 9.392, 9.85], [5.41, 5.811, 7.833], [2.508, 6.942, 6.86], [1.432, 9.444, 12.966], [7.003, 2.453, 12.713], [7.593, 8.98, 9.409], [2.224, 7.022, 8.452], [3.272, 8.268, 6.368], [9.987, 6.098, 8.098], [8.67, 9.215, 6.658], [1.891, 0.118, 5.827], [5.191, 2.658, 15.647], [4.352, 3.371, 7.704], [8.071, 3.62, 12.393], [10.084, 5.055, 5.696], [0.534, 0.724, 6.53], [9.675, 4.284, 10.212], [1.067, 7.062, 6.148], [1.185, 6.942, 13.682], [8.676, 6.045, 11.772], [8.748, 9.251, 8.28], [8.274, 3.358, 5.286], [9.363, 3.619, 7.726], [5.638, 2.512, 8.293], [7.278, 1.295, 11.647], [6.063, 0.885, 10.661], [1.074, 7.377, 11.109], [9.25, 4.54, 11.775], [4.597, 10.316, 5.728], [0.81, 0.624, 8.16], [6.348, 6.304, 9.033], [1.292, 0.2, 14.035], [2.1, 8.919, 16.339], [2.168, 0.381, 9.049], [7.698, 5.417, 9.028], [4.744, 0.498, 11.44], [0.008, 4.376, 12.757], [9.333, 4.221, 15.805], [7.626, 10.126, 17.944], [7.3, 8.864, 20.049], [2.027, 0.881, 23.281], [2.248, 10.199, 19.66], [2.241, 3.857, 17.734], [3.776, 7.279, 23.713], [3.776, 10.086, 23.653], [7.274, 10.088, 23.661], [7.278, 2.03, 23.711], [3.776, 4.837, 23.658], [6.419, 6.962, 16.215], [7.341, 3.802, 20.026], [3.725, 3.708, 20.049], [9.016, 4.884, 21.705], [0.72, 7.977, 16.32], [9.025, 7.605, 21.897], [9.025, 0.883, 23.283], [5.525, 10.132, 21.7], [2.065, 9.043, 17.983], [2.815, 3.974, 14.359], [5.539, 10.103, 19.558], [0.304, 9.211, 19.989], [2.026, 6.131, 23.285], [3.943, 6.078, 18.889], [0.932, 6.585, 19.016], [9.015, 10.132, 21.699], [3.843, 0.968, 19.954], [7.274, 4.839, 23.667], [5.525, 4.883, 21.704], [5.527, 0.882, 23.285], [9.216, 4.318, 17.755], [3.84, 2.338, 18.499], [3.777, 8.98, 20.116], [3.776, 2.027, 23.711], [0.277, 3.468, 22.185], [9.027, 0.108, 16.18], [2.126, 5.147, 19.523], [2.024, 4.879, 21.703], [9.18, 7.539, 18.467], [3.778, 8.717, 22.182], [2.027, 2.353, 21.894], [5.526, 7.604, 21.9], [2.023, 10.128, 21.698], [4.561, 6.99, 17.092], [5.601, 4.993, 19.613], [0.274, 10.087, 23.651], [0.277, 7.279, 23.711], [7.368, 4.045, 15.281], [5.419, 1.106, 18.122], [0.277, 8.716, 22.181], [3.377, 8.037, 15.978], [7.276, 3.473, 22.188], [8.884, 10.244, 19.555], [7.278, 7.281, 23.714], [3.777, 3.468, 22.185], [0.438, 3.921, 19.871], [7.149, 2.228, 18.626], [0.278, 2.028, 23.71], [9.025, 6.134, 23.288], [5.528, 2.355, 21.899], [6.932, 6.264, 18.908], [7.358, 8.102, 17.814], [5.527, 6.132, 23.289], [9.026, 2.356, 21.897], [0.275, 4.838, 23.656], [5.547, 3.575, 18.236], [0.302, 2.677, 18.176], [10.115, 9.981, 17.698], [2.026, 7.602, 21.896], [9.253, 1.695, 18.956], [7.276, 8.722, 22.185], [3.942, 5.337, 16.182], [7.315, 1.71, 14.162], [10.363, 2.538, 16.247], [1.962, 5.062, 12.793], [2.412, 4.476, 16.004], [0.277, 6.731, 15.176], [3.413, 2.036, 11.813], [4.922, 4.478, 14.35], [0.337, 8.216, 18.3], [7.663, 7.374, 14.97], [0.787, 5.157, 15.768], [9.043, 5.555, 19.478], [2.077, 10.238, 15.451], [1.859, 1.399, 18.5], [5.395, 8.59, 18.116], [7.72, 1.835, 16.624], [5.492, 3.054, 12.797], [7.214, 7.56, 13.326], [10.246, 0.23, 14.625], [8.182, 8.807, 15.874]]}, "structure_after_r2SCAN": {"cell_angstrom": [10.5, 10.5, 29.0], "elements": "O Si O O O O O O O O O O O Si Si Si O O Si Si O O O O Si Si O Si Si O Si O Si O O O O Si O Si Si O O O Si O O O O O Si O O O O O O O Si O Si O Si O O Si Si Si Si O O O Hf O O Hf Hf O O O O O O O O O O O O Hf O O O Hf O Hf O O O O O O Hf O Hf O O Hf Hf Hf O O Hf O O O Hf Hf O O O O Hf O Hf Hf O Hf O Hf O Hf O O Hf Hf O O O Hf O O O Hf O O O Tm Al Al Tm Tm Al Al O Tm O O O O O O O O", "tags": "01100111000100001100110111110001100100111000001010010110000111100011001111121122222111212221111211212221112211212222112211212122112221122211121211111111111111111111", "positions_angstrom": [[9.02, 7.674, 6.168], [7.194, 3.267, 15.414], [3.8, 7.498, 10.369], [6.569, 7.898, 8.778], [5.704, 0.952, 7.819], [4.364, 6.421, 12.72], [8.238, 8.442, 10.729], [2.578, 1.642, 9.883], [7.184, 9.766, 6.23], [5.627, 4.313, 5.602], [6.888, 3.154, 7.486], [2.193, 2.058, 12.84], [9.786, 10.264, 6.127], [10.114, 6.482, 6.506], [3.222, 9.884, 6.448], [6.782, 3.162, 5.858], [9.663, 6.924, 15.176], [3.285, 4.849, 11.1], [4.653, 4.762, 6.867], [9.652, 3.538, 6.142], [5.747, 5.892, 10.477], [8.196, 1.997, 19.783], [3.261, 10.345, 8.0], [5.732, 2.374, 9.896], [8.578, 7.769, 12.121], [2.33, 7.89, 9.836], [9.962, 8.474, 12.63], [4.306, 6.153, 11.136], [9.175, 4.836, 8.764], [6.327, 1.685, 5.368], [5.993, 0.391, 6.296], [6.77, 10.313, 9.8], [1.061, 8.426, 12.433], [0.166, 2.249, 6.001], [3.303, 5.57, 6.443], [1.92, 9.444, 9.842], [5.41, 5.811, 7.833], [2.508, 6.942, 6.86], [1.66, 9.893, 12.679], [7.114, 2.67, 12.703], [7.587, 9.005, 9.387], [2.224, 7.022, 8.452], [3.272, 8.268, 6.368], [9.987, 6.098, 8.098], [8.67, 9.215, 6.658], [1.891, 0.118, 5.827], [5.641, 3.515, 15.838], [4.352, 3.371, 7.704], [8.323, 3.641, 12.286], [10.084, 5.055, 5.696], [0.534, 0.724, 6.53], [9.799, 4.477, 10.258], [1.067, 7.062, 6.148], [1.592, 7.431, 13.634], [8.71, 6.194, 11.874], [8.748, 9.251, 8.28], [8.274, 3.358, 5.286], [9.363, 3.619, 7.726], [5.638, 2.512, 8.293], [7.274, 1.388, 11.76], [6.104, 0.914, 10.747], [1.394, 7.429, 11.152], [9.383, 4.734, 11.832], [4.597, 10.316, 5.728], [0.81, 0.624, 8.16], [6.348, 6.304, 9.033], [1.599, 0.79, 13.586], [2.854, 9.805, 15.943], [2.168, 0.381, 9.049], [7.698, 5.417, 9.028], [4.756, 0.657, 11.51], [0.038, 4.753, 13.02], [9.827, 4.771, 15.438], [8.513, 11.077, 17.656], [8.263, 9.896, 19.745], [3.034, 1.97, 22.95], [3.251, 11.215, 19.272], [3.171, 4.848, 17.507], [4.783, 8.369, 23.382], [4.783, 11.176, 23.322], [8.282, 11.178, 23.33], [8.285, 3.119, 23.381], [4.784, 5.927, 23.328], [7.17, 7.768, 16.184], [8.328, 4.883, 19.78], [4.741, 4.739, 19.695], [10.024, 5.973, 21.374], [1.588, 8.714, 16.116], [10.033, 8.695, 21.566], [10.033, 1.973, 22.952], [6.532, 11.221, 21.369], [2.959, 10.033, 17.585], [3.364, 4.566, 14.387], [6.567, 11.21, 19.19], [1.294, 10.218, 19.657], [3.034, 7.221, 22.955], [4.87, 7.114, 18.571], [1.907, 7.561, 18.705], [10.023, 11.222, 21.368], [4.858, 1.986, 19.423], [8.282, 5.929, 23.336], [6.533, 5.973, 21.373], [6.535, 1.972, 22.954], [9.823, 5.024, 17.476], [4.936, 3.411, 17.979], [4.767, 10.036, 19.794], [4.784, 3.117, 23.38], [1.284, 4.558, 21.854], [9.732, 0.955, 15.934], [3.081, 6.117, 19.23], [3.031, 5.969, 21.372], [10.119, 8.475, 18.181], [4.786, 9.807, 21.851], [3.034, 3.442, 21.563], [6.534, 8.694, 21.569], [3.031, 11.218, 21.367], [5.302, 8.084, 16.786], [6.53, 6.058, 19.303], [1.282, 11.177, 23.32], [1.285, 8.369, 23.38], [7.745, 4.738, 14.868], [6.6, 2.234, 17.814], [1.284, 9.806, 21.85], [4.245, 9.15, 15.539], [8.284, 4.562, 21.857], [9.867, 11.225, 19.226], [8.285, 8.371, 23.383], [4.784, 4.558, 21.854], [1.359, 4.928, 19.526], [8.301, 3.393, 18.379], [1.286, 3.118, 23.379], [10.032, 7.223, 22.958], [6.536, 3.445, 21.568], [7.937, 7.304, 18.802], [8.22, 9.003, 17.639], [6.535, 7.222, 22.958], [10.034, 3.446, 21.566], [1.283, 5.927, 23.325], [6.628, 4.69, 17.91], [1.281, 3.634, 17.769], [10.976, 10.848, 17.328], [3.034, 8.692, 21.565], [10.329, 2.624, 18.665], [8.283, 9.812, 21.854], [4.576, 6.437, 15.81], [7.372, 2.137, 14.25], [11.097, 3.252, 15.94], [2.142, 5.365, 12.879], [3.122, 5.458, 15.846], [0.854, 7.406, 15.223], [3.677, 2.466, 11.413], [5.423, 5.191, 14.083], [1.26, 9.17, 18.014], [8.334, 8.091, 14.886], [1.386, 5.822, 15.73], [10.015, 6.465, 19.134], [2.489, 10.997, 14.962], [2.807, 2.382, 18.098], [6.277, 9.646, 17.787], [8.59, 2.916, 16.279], [5.702, 3.467, 12.714], [7.565, 7.985, 13.355], [10.587, 0.936, 14.167], [8.954, 9.563, 15.658]]}, "notes_on_the_results": {"known_limit": "Where our DFT code holds a lanthanide's 4f shell in the core, it uses pslibrary's PAW files with an added f projector. That projector was set by agreement with VASP, so a repeat in VASP isn't wholly independent. "}, "run_times": ["melt and quench of 2 cells with the learned potential PET-MAD, 64 runs (164 atoms): 3,037 to 5,929 s each on 4 vCPUs (AMD EPYC, Intel Xeon).", "r²SCAN relaxation in our DFT code, 127 runs (164 atoms): 94 to 840 s each on 16 vCPUs (AMD EPYC, Intel Xeon).", "HSE06 single point in our DFT code, 4 runs (164 atoms): 530 to 1,198 s each on 16 vCPUs (AMD EPYC, Intel Xeon)."]}